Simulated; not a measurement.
{"material": "amorphous Ta₀.₆Dy₀.₄O₂.₁ on 4H-SiC", "family": "amorphous insulators on GaN and silicon carbide", "design": {"channel": "4H-SiC", "host": "Ta", "guest": "Dy", "share": 0.4, "nitrogen": 0}, "what": "one cell of amorphous Ta₀.₆Dy₀.₄O₂.₁", "formula": "Dy12Ta18O63", "method": "Quenched from the melt with the learned potential PET-MAD, which also gave the vibrations, and relaxed with its cell in r²SCAN (our DFT code). The gap with vibrations is from one snapshot, so its difference from the gap at rest is noisy. A gap is at Γ. It passes over one filled level for every 20 anions, and up to as many empty ones that are spread over fewer than ten atoms. The optical permittivity is from r²SCAN in VASP.", "check_against_measurements": {"summary": "Barriers for holes were compared with 18 photoemission values from three groups, mostly of simple oxides on GaN. A change of insulator within one group's values was 0.63 eV off, against 1.03 eV for predicting no change, but among the metal oxides alone it was hardly better than predicting no change. Barriers for electrons failed the same check (1.6 eV off, no better than no change), and oxynitrides, the interface's own dipole and the other properties are unchecked.", "properties": {"barrier for holes": {"bar": "missed, with an error in a change of 0.63 eV, where 0.5 was allowed and predicting no change gives 1.03", "least_change_taken_as_resolved": "0.65 eV"}}, "failed": {"barrier for electrons": "an error in a change of 1.63 eV, against a bar of 0.50 and 1.60 for predicting no change"}}, "known_limit": "Against 12 measured cases on GaN and SiC, ten of this method's conduction edges were within about 0.8 eV, as often high as low. MgO's was about 3 eV too low, and that of an oxide of Al and Ti 1.5 eV too high. So a change in the barrier for electrons between insulators was no better than predicting none. Where our DFT code holds a lanthanide's 4f shell in the core, it uses pslibrary's PAW files with an added f projector. That projector was set by agreement with VASP, so a repeat in VASP isn't wholly independent.", "caveats": ["The learned potential treated Dy as Y. DFT has Dy with its 4f shell in the core, so the edges leave out any 4f levels.", "By our own rule, a cell is partly crystallised if its cations' strongest Bragg peak is over half a perfect crystal's. Glassy ones have 0.15 to 0.4 of it, and some lie between.", "The hybrid's gaps of these glasses can miss those of real films by about 2 eV either way. Silica's is 9.9 eV against a measured 8.9 (Afanas'ev and Stesmans, 2000), and MgO's barriers on GaN are 2.3 eV for holes and 0.1 for electrons, against a measured 1.2 and 2.8 (Supardan and colleagues, 2019)."], "quench_ps": 13.8, "partly_crystallised": false, "density_g_cm3": 8.198, "optical_permittivity_zz": 4.17, "gap_ev": {"r2scan": 4.067, "hse06": 5.129, "dielectric_dependent_pbe0": 5.805, "dielectric_dependent_pbe0_with_vibrations": 5.737}, "cations": {"Dy": {"anions_around": 7.5, "median_bond_angstrom": 2.343}, "Ta": {"anions_around": 5.722, "median_bond_angstrom": 1.962}}, "largest_force_left_ev_angstrom": 0.021, "structure_from_learned_potential": {"lattice_angstrom": [[10.818, 0.0, 0.0], [0.0, 10.818, 0.0], [0.0, 0.0, 10.818]], "sites_fractional": [["O", 0.414, 0.9019, 0.1748], ["Dy", 0.8065, 0.5248, 0.0507], ["O", 0.7186, 0.5037, 0.8413], ["O", 0.5729, 0.1713, 0.4902], ["O", 0.0162, 0.4759, 0.1676], ["O", 0.9072, 0.6011, 0.3702], ["O", 0.2901, 0.0311, 0.6929], ["O", 0.2346, 0.7974, 0.5738], ["Dy", 0.231, 0.2703, 0.3957], ["Ta", 0.8625, 0.2096, 0.9183], ["Ta", 0.7448, 0.5306, 0.4063], ["Ta", 0.0664, 0.7434, 0.0177], ["O", 0.7919, 0.3907, 0.4882], ["O", 0.568, 0.9216, 0.9911], ["O", 0.2692, 0.0822, 0.9526], ["Ta", 0.5707, 0.369, 0.8648], ["Ta", 0.0669, 0.5296, 0.339], ["Dy", 0.089, 0.084, 0.1283], ["O", 0.7868, 0.93, 0.6919], ["O", 0.1309, 0.9462, 0.3791], ["O", 0.126, 0.8787, 0.1083], ["O", 0.3492, 0.3474, 0.5509], ["O", 0.8527, 0.1306, 0.4914], ["Dy", 0.108, 0.104, 0.7664], ["O", 0.1945, 0.4814, 0.924], ["Ta", 0.6872, 0.8953, 0.8378], ["Ta", 0.9786, 0.0542, 0.3969], ["Dy", 0.2501, 0.8093, 0.264], ["O", 0.9692, 0.5985, 0.892], ["O", 0.4501, 0.4934, 0.8298], ["O", 0.5437, 0.7871, 0.7907], ["O", 0.3287, 0.1077, 0.4564], ["Dy", 0.9547, 0.2951, 0.5742], ["Dy", 0.4669, 0.069, 0.3218], ["O", 0.6681, 0.977, 0.2237], ["Ta", 0.1127, 0.7734, 0.6971], ["O", 0.0487, 0.1871, 0.3043], ["O", 0.614, 0.4216, 0.03], ["Ta", 0.237, 0.9752, 0.5276], ["O", 0.2938, 0.1386, 0.2061], ["O", 0.44, 0.6898, 0.9862], ["O", 0.7772, 0.0043, 0.947], ["O", 0.0052, 0.1091, 0.9464], ["O", 0.5625, 0.5019, 0.4336], ["Ta", 0.5142, 0.7711, 0.1121], ["O", 0.075, 0.9398, 0.6437], ["O", 0.59, 0.3343, 0.6742], ["O", 0.3732, 0.8881, 0.4165], ["O", 0.7864, 0.1895, 0.0894], ["O", 0.4339, 0.639, 0.6229], ["Ta", 0.3449, 0.2105, 0.0493], ["O", 0.1475, 0.5889, 0.6989], ["Ta", 0.4222, 0.6615, 0.7891], ["Dy", 0.8171, 0.8205, 0.2468], ["O", 0.2858, 0.7721, 0.8058], ["O", 0.7011, 0.7168, 0.3911], ["O", 0.0795, 0.4111, 0.4625], ["O", 0.922, 0.7154, 0.1059], ["O", 0.1562, 0.6673, 0.3677], ["O", 0.1023, 0.1378, 0.5315], ["O", 0.4463, 0.2496, 0.9029], ["Dy", 0.4969, 0.7281, 0.459], ["Ta", 0.0771, 0.4678, 0.7967], ["O", 0.8831, 0.8831, 0.4374], ["O", 0.6794, 0.716, 0.1227], ["Dy", 0.397, 0.9597, 0.8415], ["Dy", 0.5105, 0.4587, 0.2142], ["Ta", 0.1827, 0.445, 0.0968], ["O", 0.4578, 0.3031, 0.3307], ["Ta", 0.8283, 0.6056, 0.7551], ["O", 0.6206, 0.8811, 0.5309], ["O", 0.8911, 0.181, 0.7415], ["O", 0.1865, 0.6431, 0.095], ["Ta", 0.7754, 0.8134, 0.5518], ["O", 0.7319, 0.6388, 0.6057], ["O", 0.922, 0.3674, 0.9426], ["Ta", 0.6637, 0.0669, 0.0798], ["O", 0.3609, 0.3891, 0.0894], ["O", 0.109, 0.3093, 0.7353], ["O", 0.6905, 0.2282, 0.8644], ["O", 0.9227, 0.4668, 0.6947], ["O", 0.5763, 0.021, 0.7681], ["Dy", 0.6927, 0.1358, 0.6482], ["O", 0.4505, 0.6687, 0.2506], ["O", 0.0675, 0.8297, 0.8642], ["Ta", 0.5091, 0.337, 0.5096], ["O", 0.2259, 0.4473, 0.2721], ["O", 0.7227, 0.4825, 0.242], ["O", 0.1622, 0.2744, 0.0609], ["O", 0.5147, 0.1525, 0.1135], ["O", 0.776, 0.7442, 0.8592], ["O", 0.9415, 0.7286, 0.6536], ["O", 0.9296, 0.9955, 0.2347]]}, "structure_after_r2scan": {"lattice_angstrom": [[10.828, -0.109, 0.044], [-0.109, 10.705, -0.167], [0.044, -0.167, 10.865]], "sites_fractional": [["O", 0.415, 0.901, 0.1749], ["Dy", 0.7955, 0.5359, 0.0461], ["O", 0.7151, 0.5059, 0.8404], ["O", 0.5724, 0.1676, 0.4867], ["O", 0.0249, 0.4742, 0.1773], ["O", 0.9136, 0.5959, 0.3855], ["O", 0.2883, 0.0331, 0.6928], ["O", 0.2397, 0.7963, 0.5795], ["Dy", 0.2353, 0.271, 0.3959], ["Ta", 0.8625, 0.2118, 0.9149], ["Ta", 0.749, 0.526, 0.4067], ["Ta", 0.066, 0.7427, 0.0173], ["O", 0.7856, 0.3837, 0.4877], ["O", 0.5713, 0.9203, 0.9908], ["O", 0.2662, 0.0802, 0.9542], ["Ta", 0.5695, 0.3696, 0.8633], ["Ta", 0.0736, 0.5288, 0.3473], ["Dy", 0.0869, 0.0874, 0.1258], ["O", 0.7866, 0.9294, 0.6893], ["O", 0.1289, 0.9392, 0.3813], ["O", 0.1258, 0.8829, 0.1071], ["O", 0.3542, 0.347, 0.5523], ["O", 0.8525, 0.1273, 0.4895], ["Dy", 0.1044, 0.1035, 0.764], ["O", 0.1901, 0.4856, 0.9292], ["Ta", 0.6848, 0.8969, 0.8338], ["Ta", 0.9812, 0.0519, 0.3974], ["Dy", 0.2474, 0.8097, 0.2585], ["O", 0.9625, 0.6053, 0.8949], ["O", 0.4485, 0.4904, 0.8267], ["O", 0.5409, 0.7849, 0.7886], ["O", 0.3263, 0.1063, 0.4556], ["Dy", 0.9551, 0.2953, 0.5731], ["Dy", 0.4659, 0.0701, 0.3201], ["O", 0.668, 0.9787, 0.2219], ["Ta", 0.114, 0.7728, 0.6999], ["O", 0.0536, 0.1866, 0.3078], ["O", 0.6104, 0.4267, 0.0297], ["Ta", 0.2366, 0.9721, 0.5272], ["O", 0.2927, 0.1388, 0.2064], ["O", 0.435, 0.6888, 0.9838], ["O", 0.775, 0.0126, 0.9414], ["O", 0.0034, 0.1134, 0.9448], ["O", 0.5641, 0.5017, 0.4324], ["Ta", 0.5134, 0.7702, 0.1082], ["O", 0.0734, 0.9365, 0.6407], ["O", 0.5893, 0.3312, 0.6741], ["O", 0.3714, 0.8855, 0.4147], ["O", 0.7865, 0.1976, 0.0871], ["O", 0.4304, 0.6344, 0.6195], ["Ta", 0.3454, 0.2106, 0.0514], ["O", 0.1417, 0.5882, 0.7081], ["Ta", 0.4178, 0.6583, 0.7851], ["Dy", 0.8112, 0.8239, 0.2454], ["O", 0.2857, 0.7739, 0.8077], ["O", 0.7031, 0.7128, 0.3891], ["O", 0.0862, 0.4096, 0.4672], ["O", 0.9238, 0.7164, 0.1113], ["O", 0.1643, 0.6696, 0.3736], ["O", 0.1002, 0.1364, 0.5332], ["O", 0.4471, 0.245, 0.9038], ["Dy", 0.4937, 0.7268, 0.4567], ["Ta", 0.0704, 0.4644, 0.8059], ["O", 0.884, 0.8804, 0.4351], ["O", 0.6785, 0.7123, 0.1161], ["Dy", 0.3943, 0.963, 0.838], ["Dy", 0.5137, 0.4587, 0.2175], ["Ta", 0.1881, 0.4493, 0.1023], ["O", 0.4581, 0.2991, 0.3315], ["Ta", 0.8278, 0.6075, 0.7531], ["O", 0.621, 0.8774, 0.5317], ["O", 0.8913, 0.1785, 0.7392], ["O", 0.1861, 0.6496, 0.1004], ["Ta", 0.7761, 0.8098, 0.5491], ["O", 0.7328, 0.6349, 0.6031], ["O", 0.9288, 0.3726, 0.9357], ["Ta", 0.6642, 0.0701, 0.0806], ["O", 0.3641, 0.3924, 0.09], ["O", 0.1072, 0.3093, 0.7351], ["O", 0.6922, 0.2333, 0.8605], ["O", 0.9199, 0.4647, 0.6973], ["O", 0.575, 0.0205, 0.7652], ["Dy", 0.6909, 0.135, 0.6448], ["O", 0.4547, 0.6668, 0.2471], ["O", 0.0689, 0.8326, 0.8662], ["Ta", 0.5129, 0.3365, 0.5091], ["O", 0.2338, 0.4497, 0.2766], ["O", 0.7275, 0.4816, 0.2404], ["O", 0.1659, 0.2764, 0.0609], ["O", 0.5147, 0.153, 0.1137], ["O", 0.774, 0.7483, 0.8583], ["O", 0.9407, 0.7271, 0.6546], ["O", 0.9296, 0.9951, 0.2331]]}, "run_times": ["r²SCAN and HSE06 on the channel's crystal in our DFT code (8 atoms): 8 s on 16 vCPUs (Intel Xeon).", "melt, quench and vibrations of the glass with PET-MAD, 6 runs (93 atoms): 1,343 to 2,155 s each on 4 vCPUs (AMD EPYC).", "r²SCAN relaxation of the glass in our DFT code, 6 runs (93 atoms): 147 to 464 s each on 16 vCPUs (AMD EPYC, Intel Xeon).", "levels of the glass in our DFT code, once with HSE06 and twice with dielectric-dependent PBE0, 6 runs (93 atoms): 203 to 456 s each on 16 vCPUs (AMD EPYC, Intel Xeon).", "melt and quench of the insulator on the channel with PET-MAD, 10 runs (273 atoms): 717 to 4,980 s each on 16 vCPUs (AMD EPYC, Intel Xeon).", "r²SCAN relaxation of the stack in our DFT code, 10 runs (369 atoms): 202 to 320 s each on 16 vCPUs (AMD EPYC)."]}